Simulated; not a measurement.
{"formula": "CaYPtCu", "space_group": "F-43m", "property": "relaxed structure and formation energy", "method": {"name": "r²SCAN", "program": "our DFT code", "known_error": "On alloys and other crystals with few anions or none in our tests, it missed measured formation enthalpies by 0.05 eV per atom and volumes by 1.5% on average. Its competing phases and elements may have used any of our builds. Put on one zero, their energies agreed within 0.13 meV per atom in nine of ten, but about one magnetic run in fifty ended in another state."}, "notes": ["A learned potential took the relaxation's first steps, and DFT finished it. No distortion of lower symmetry was looked for, except any that an order of spins or orbitals brings, so the crystal may be unstable against one.", "The values with spin–orbit coupling rest on a further run, with no atom moved. All the others leave it out. In our tests on six compounds, our DFT code and VASP differed by 0.01 eV per atom on average in the coupling's effect on the formation energy.", "The hull is built from a list of measured and predicted phases of these elements, in the same method. Most of those were relaxed by a learned potential and then loosely by DFT, which in a few left the potential's cell as it was.", "In our tests the cohesive energies of 22 transition metals missed by 0.4 eV per atom on average, and a compound carries its elements' errors in proportion.", "The states at the Fermi level are averaged over about 0.1 eV.", "The formation energy is relative to fcc Ca, hcp Y (ferromagnetic in r²SCAN, unlike the real metal; the moments lower that metal by about 40 meV per Y atom), fcc Pt and fcc Cu.", "Our list of phases has no other structure of this formula, so none was compared."], "values": {"formation_energy_eV_per_atom": -0.644, "energy_above_hull_meV_per_atom": 106, "cohesive_energy_eV_per_atom": 4.59, "band_gap_eV": 0.0, "states_at_fermi_level_per_eV_per_atom": 0.58, "unenhanced_sommerfeld_coefficient_mJ_per_K2_per_mol_of_atoms": 1.37, "density_g_per_cm3": 7.73, "volume_Å3_per_atom": 20.82, "magnetic_order": "none", "formation_energy_with_spin_orbit_eV_per_atom": -0.627, "band_gap_with_spin_orbit_eV": 0.0, "states_at_fermi_level_with_spin_orbit_per_eV_per_atom": 0.53, "dimensions_of_bonding": 3, "is_polar": false, "nearest_neighbours_Å": {"Ca–Cu": 3.0, "Ca–Pt": 3.0, "Y–Pt": 3.0}, "neighbours": {"Ca": "4 Pt at 3.00 Å, 4 Cu at 3.00 Å and 6 Y at 3.47 Å", "Y": "4 Pt at 3.00 Å, 4 Cu at 3.00 Å and 6 Ca at 3.47 Å", "Pt": "4 Ca at 3.00 Å, 4 Y at 3.00 Å and 6 Cu at 3.47 Å", "Cu": "4 Ca at 3.00 Å, 4 Y at 3.00 Å and 6 Pt at 3.47 Å"}, "lowest_mixture_of_other_formulas": [{"formula": "Ca7Pt3", "space_group": "Pnma", "share_of_atoms": 0.357, "formation_energy_eV_per_atom": -0.769, "structure_is_by_analogy": true}, {"formula": "Y4Pt3Cu", "space_group": "Pm", "share_of_atoms": 0.286, "formation_energy_eV_per_atom": -1.098, "structure_is_by_analogy": true}, {"formula": "YCu5", "space_group": "P6/mmm", "share_of_atoms": 0.214, "formation_energy_eV_per_atom": -0.194, "structure_is_from": "the Materials Project"}, {"formula": "Y2PtCu", "space_group": "P2_1/m", "share_of_atoms": 0.143, "formation_energy_eV_per_atom": -0.838, "structure_is_from": "Alexandria"}], "energy_above_that_mixture_meV_per_atom": 106}, "structure": {"cell": {"a": 6.932}, "sites": [["Ca", "4a", 0, 0, 0], ["Y", "4b", 0.5, 0.5, 0.5], ["Pt", "4c", 0.25, 0.25, 0.25], ["Cu", "4d", 0.75, 0.75, 0.75]], "relaxed_in": "r²SCAN", "before_relaxation": {"source": "a calculated one from the Alexandria database", "space_group": "F-43m", "cell": {"a": 6.991}, "sites": [["Ca", "4a", 0, 0, 0], ["Y", "4b", 0.5, 0.5, 0.5], ["Pt", "4c", 0.25, 0.25, 0.25], ["Cu", "4d", 0.75, 0.75, 0.75]]}}, "notes_on_the_results": {"notes": ["No lower state came from starting with parallel or opposed spins."]}, "run_times": {"relaxation_and_ground_state": ["The learned potential PET-MAD, first guess at the structure, which DFT may not use (4 atoms): 10 s on 4 vCPUs (AMD EPYC).", "Our DFT code, r²SCAN single point, 9 runs: from 4 s (4 atoms, 432 k-points, light settings) to 21 s (8 atoms, 216 k-points, spin-polarised, light settings) on 4 vCPUs (Intel Xeon), summing to 83 s.", "Our DFT code, r²SCAN relaxation, 2 runs (4 atoms, 4 steps): 9 s (432 k-points) and 21 s (14×14×14 k-mesh) on 4 vCPUs (Intel Xeon).", "Our DFT code, r²SCAN single point with band energies (4 atoms, 8×8×8 k-mesh, bands at 108 k-points): 9 s on 4 vCPUs (Intel Xeon).", "Our DFT code, r²SCAN single point with density of states (4 atoms, 12×12×12 k-mesh): 11 s on 4 vCPUs (Intel Xeon).", "Our DFT code, r²SCAN+SOC single point with density of states (4 atoms, 12×12×12 k-mesh): 15 s on 16 vCPUs (Intel Xeon).", "Together these used 14 vCPU-minutes."]}}